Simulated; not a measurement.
{"material": "amorphous SiO₂/largely crystalline HfO₂ with an oxide layer of 50% Tb and 50% W", "family": "dipole layers between amorphous silica and largely crystalline hafnia", "design": {"dopant": "W", "codopant": "Tb", "share": 50}, "added_cations_1e14_per_cm2": {"Tb": 3.63, "W": 3.63}, "method": "Learned potentials made this structure. NEP89 quenched the two films, and PET-MAD relaxed them, and then, with every mass set to 25 u, melted the middle of the stack at 5000 K, held it at 3200 K for 4.5 ps, cooled it to 1400 K in 9 ps and then to 100 K, and relaxed it. r²SCAN in our DFT code at 500 eV (PAW, Γ point, dipole correction) then relaxed it for up to 12 steps, towards 0.12 eV/Å. Atoms tagged 0 stayed where the potentials put them, and those tagged 2 moved as one body. The undoped stacks' and crystalline oxides' values were calculated beforehand in our DFT code, with the same PAW files. A threshold shift is the vacuum step of a blank, which is the same stack with a layer of HfO₂, less this stack's. The learned potential is poor for open 4f shells, so it melted Y in place of Tb, and only the DFT relaxation tells the two apart. There Tb is trivalent, with its 4f electrons held in the core, so their levels are left out of the gap.", "check_against_measurements": "This method missed its check: for six elements, differences between mean shifts were 0.32 V off, where 0.25 was allowed and predicting no change gives 0.44. That supports a large change's direction, and not its size. The other quantities are unchecked. No measured shift was compared for Tb. No measured shift was compared for W.", "limits": "There is no silicon channel, gate metal or fixed charge, and the layer was put at the interface by hand. The potentials have no explicit long-range electrostatics. PET-MAD's energies favour large dipoles more than r²SCAN's do, so it probably exaggerates differences between layers. The slab's free faces can set its gap. The melt's height is fixed by an assumed volume for each oxide, which the added thickness mostly repeats.", "note": "This is one small glass. Its step scatters from glass to glass by 0.6 to 1.2 V, depending on the layer, so only the mean of many is a prediction. A state's shares are as our DFT code divides it among the atoms, and another division would give other shares.", "caution": "Some of these results are doubtful; see the notes after them.", "zero_of_the_shifts": "The blank only adds HfO₂ to HfO₂, which should shift nothing, yet its vacuum step lies 0.26 ± 0.05 V from that of the stack with no layer, for an unknown cause. So the zero of these shifts is unsure by about that much, and those from the blank were mostly more negative than the measured ones. This layer's mean shift is negative from the blank and positive from the stack with no layer, so the calculation doesn't show which way it moves a threshold.", "threshold_shift_of_all_cells_V": {"mean": -0.208, "standard_error": 0.063, "cells": 125, "mean_from_the_stack_with_no_layer": 0.048}, "r2SCAN": {"vacuum_step_hafnia_less_silica_eV": -0.987, "slab_gap_eV": 3.153, "highest_filled_state_shares": {"O": 0.95, "Si": 0.0, "Hf": 0.03, "Tb": 0.0, "W": 0.01}, "lowest_empty_state_shares": {"O": 0.42, "Si": 0.0, "Hf": 0.04, "Tb": 0.02, "W": 0.53}, "threshold_shift_V": -0.87, "largest_force_left_eV_per_angstrom": 0.102, "dopants": {"Tb": {"effective_coordination_number": 5.17, "oxygen_bond_angstrom": 2.26, "share_of_its_oxygens_on_Si": 0.37, "share_of_its_oxygens_on_Hf": 0.32}, "W": {"effective_coordination_number": 4.82, "oxygen_bond_angstrom": 1.867, "share_of_its_oxygens_on_Si": 0.05, "share_of_its_oxygens_on_Hf": 0.57}}, "Si_O_Si_bridges": 46, "oxygens_on_one_Si": 4, "O_O_bonds": 0}, "structure_from_the_learned_potentials": {"cell_angstrom": [10.5, 10.5, 30.0], "elements": "O O Si O Si O O O O O Si Si O O O O O O O Si O O Si O O O O O Si O O O O Si O Si O Si O O Si O O O Si O O O Si O Si Si Si Si Si O O O O O O O O O Si Si Si Si O Si O Si Hf O O O Hf Hf O O O O O O Hf Hf O O O O O O O O O O O O O O O Hf Hf O O Hf Hf O O Hf Hf O O O Hf O O Hf Hf Hf O Hf O O O O O Hf O O Hf Hf O Hf O O O O Hf Hf O O Hf Hf Tb O O O W O W Tb Tb W O O O O Tb O O O O O O O O O W O", "tags": "00010011011110000011101100110101000001010110010010111111110011111000000011221221212122212111122122222211211112222122112211212112221121111212111211111111111111111111111111", "positions_angstrom": [[3.497, 2.172, 6.248], [4.709, 10.22, 8.575], [0.591, 2.062, 8.61], [7.588, 2.66, 9.41], [2.102, 1.363, 6.258], [1.678, 7.81, 5.15], [0.676, 2.138, 10.224], [3.316, 1.334, 10.451], [9.574, 1.588, 8.266], [8.629, 0.49, 10.499], [6.83, 4.042, 9.741], [0.064, 5.693, 11.81], [5.51, 3.699, 10.61], [1.025, 2.388, 5.593], [9.637, 4.157, 6.341], [4.038, 8.484, 5.802], [7.383, 0.137, 8.217], [5.687, 0.768, 6.408], [4.828, 8.279, 10.664], [4.565, 4.648, 11.527], [9.118, 6.235, 12.44], [10.448, 8.305, 8.883], [4.623, 1.022, 9.546], [7.581, 5.073, 10.746], [1.365, 6.654, 7.531], [8.922, 6.267, 7.962], [8.307, 7.507, 10.198], [2.355, 7.788, 9.798], [2.509, 8.99, 5.908], [9.02, 9.724, 12.895], [2.26, 10.498, 5.383], [4.28, 7.647, 13.269], [4.19, 7.248, 8.179], [8.236, 1.189, 9.085], [9.948, 6.637, 5.615], [6.011, 10.142, 7.549], [7.526, 5.428, 5.921], [3.894, 7.277, 9.783], [5.747, 3.474, 6.323], [5.868, 9.631, 12.713], [4.978, 2.168, 6.862], [9.499, 1.91, 17.9], [0.216, 4.064, 11.989], [4.911, 2.234, 8.506], [9.001, 5.64, 6.47], [6.752, 7.323, 12.25], [5.216, 6.1, 6.283], [1.629, 1.094, 7.807], [0.483, 2.509, 11.781], [0.963, 3.523, 7.97], [5.331, 8.164, 12.208], [9.535, 7.004, 9.264], [5.831, 0.691, 12.244], [3.274, 2.063, 11.919], [7.886, 6.514, 11.416], [4.068, 5.859, 10.558], [3.305, 3.673, 11.838], [1.789, 1.812, 12.566], [6.573, 4.87, 8.376], [2.074, 9.091, 7.461], [0.092, 2.429, 15.336], [5.801, 0.79, 10.629], [9.846, 1.625, 12.545], [4.489, 1.435, 12.805], [8.655, 0.562, 12.114], [6.244, 4.941, 6.769], [4.938, 7.596, 6.811], [1.471, 7.997, 8.456], [6.199, 8.6, 7.083], [1.042, 6.544, 5.932], [1.518, 5.007, 5.648], [0.704, 3.779, 6.368], [9.856, 8.932, 20.803], [10.086, 2.179, 20.346], [6.325, 6.528, 23.035], [9.825, 4.005, 22.845], [6.347, 4.407, 20.638], [8.075, 5.412, 23.327], [8.071, 9.292, 24.78], [1.066, 10.34, 21.153], [6.325, 4.003, 22.843], [8.121, 5.238, 21.268], [2.825, 6.527, 23.036], [5.094, 6.256, 16.763], [4.574, 5.413, 23.327], [1.073, 0.165, 23.312], [8.078, 6.853, 24.847], [6.225, 9.786, 15.622], [9.824, 1.284, 23.027], [0.979, 7.798, 20.557], [8.145, 0.075, 21.218], [2.478, 2.225, 20.163], [5.781, 8.552, 18.271], [4.572, 9.293, 24.784], [4.575, 6.852, 24.85], [7.709, 3.082, 19.918], [6.322, 9.256, 22.831], [4.573, 4.039, 24.796], [9.825, 6.53, 23.025], [4.572, 1.597, 24.841], [9.825, 9.259, 22.829], [6.325, 8.002, 24.417], [4.529, 6.719, 18.657], [4.62, 7.962, 20.458], [2.825, 9.253, 22.83], [9.419, 9.375, 17.28], [9.731, 4.146, 20.644], [2.649, 10.401, 19.052], [4.875, 3.026, 20.163], [1.073, 5.413, 23.326], [9.825, 8.001, 24.412], [1.075, 4.039, 24.798], [1.074, 1.596, 24.843], [10.1, 5.246, 19.024], [2.825, 8.002, 24.418], [2.824, 1.28, 23.025], [6.252, 5.673, 19.072], [4.246, 1.225, 19.629], [9.824, 2.746, 24.425], [6.324, 2.746, 24.423], [2.946, 5.359, 18.999], [0.923, 1.211, 19.133], [8.073, 4.039, 24.799], [1.11, 4.834, 21.19], [2.823, 4.003, 22.842], [4.542, 5.281, 21.25], [4.887, 1.097, 17.603], [4.573, 0.164, 23.311], [1.07, 6.852, 24.847], [6.324, 1.28, 23.029], [8.251, 1.227, 19.497], [2.949, 4.119, 20.674], [8.074, 1.597, 24.845], [2.657, 8.976, 20.595], [2.774, 7.922, 18.624], [4.366, 10.46, 21.189], [9.809, 10.199, 19.199], [1.073, 9.292, 24.783], [1.169, 6.205, 18.206], [8.074, 0.166, 23.312], [6.227, 0.346, 19.561], [3.458, 5.366, 14.808], [6.324, 9.112, 20.678], [2.824, 2.746, 24.421], [2.38, 7.155, 14.168], [8.323, 7.826, 16.636], [9.232, 9.975, 15.421], [1.74, 9.184, 15.031], [5.248, 5.423, 14.831], [10.424, 5.986, 10.195], [2.156, 8.952, 16.952], [7.739, 8.582, 14.494], [7.394, 5.906, 17.075], [10.306, 3.327, 16.852], [1.284, 2.779, 17.934], [3.828, 9.478, 16.733], [5.88, 3.989, 15.524], [8.025, 8.158, 20.331], [0.364, 0.389, 14.535], [2.189, 7.157, 16.4], [7.271, 1.26, 12.682], [0.731, 4.945, 16.683], [0.359, 8.047, 17.794], [6.76, 6.551, 14.857], [7.68, 0.046, 17.669], [5.307, 5.042, 12.907], [1.218, 6.445, 12.571], [0.898, 10.434, 17.04], [5.887, 10.114, 17.33], [8.686, 4.164, 16.723]]}, "structure_after_r2SCAN": {"cell_angstrom": [10.5, 10.5, 30.0], "elements": "O O Si O Si O O O O O Si Si O O O O O O O Si O O Si O O O O O Si O O O O Si O Si O Si O O Si O O O Si O O O Si O Si Si Si Si Si O O O O O O O O O Si Si Si Si O Si O Si Hf O O O Hf Hf O O O O O O Hf Hf O O O O O O O O O O O O O O O Hf Hf O O Hf Hf O O Hf Hf O O O Hf O O Hf Hf Hf O Hf O O O O O Hf O O Hf Hf O Hf O O O O Hf Hf O O Hf Hf Tb O O O W O W Tb Tb W O O O O Tb O O O O O O O O O W O", "tags": "00010011011110000011101100110101000001010110010010111111110011111000000011221221212122212111122122222211211112222122112211212112221121111212111211111111111111111111111111", "positions_angstrom": [[3.497, 2.172, 6.248], [4.709, 10.22, 8.575], [0.591, 2.062, 8.61], [7.578, 2.654, 9.404], [2.102, 1.363, 6.258], [1.678, 7.81, 5.15], [0.708, 2.111, 10.216], [3.324, 1.323, 10.452], [9.574, 1.588, 8.266], [8.659, 0.489, 10.454], [6.82, 4.032, 9.741], [0.014, 5.635, 11.793], [5.499, 3.691, 10.608], [1.025, 2.388, 5.593], [9.637, 4.157, 6.341], [4.038, 8.484, 5.802], [7.383, 0.137, 8.217], [5.687, 0.768, 6.408], [4.771, 8.312, 10.64], [4.568, 4.652, 11.532], [9.089, 6.221, 12.415], [10.448, 8.305, 8.883], [4.632, 1.02, 9.547], [7.578, 5.058, 10.734], [1.365, 6.654, 7.531], [8.922, 6.267, 7.962], [8.286, 7.494, 10.165], [2.34, 7.768, 9.796], [2.509, 8.99, 5.908], [8.854, 9.476, 12.58], [2.26, 10.498, 5.383], [4.267, 7.612, 13.238], [4.19, 7.248, 8.179], [8.236, 1.189, 9.085], [9.948, 6.637, 5.615], [6.011, 10.142, 7.549], [7.526, 5.428, 5.921], [3.879, 7.268, 9.776], [5.747, 3.474, 6.323], [5.812, 9.618, 12.683], [4.978, 2.168, 6.862], [9.539, 2.182, 17.519], [0.093, 3.992, 11.962], [4.911, 2.234, 8.506], [9.001, 5.64, 6.47], [6.698, 7.307, 12.169], [5.216, 6.1, 6.283], [1.629, 1.094, 7.807], [0.456, 2.457, 11.763], [0.963, 3.523, 7.97], [5.295, 8.155, 12.166], [9.534, 7.002, 9.263], [5.841, 0.68, 12.237], [3.29, 2.076, 11.906], [7.867, 6.511, 11.387], [4.086, 5.859, 10.546], [3.296, 3.679, 11.816], [1.8, 1.824, 12.56], [6.573, 4.87, 8.376], [2.074, 9.091, 7.461], [0.316, 2.823, 15.066], [5.812, 0.789, 10.623], [9.886, 1.467, 12.511], [4.513, 1.459, 12.792], [8.651, 0.444, 12.057], [6.244, 4.941, 6.769], [4.938, 7.596, 6.811], [1.471, 7.997, 8.456], [6.199, 8.6, 7.083], [1.042, 6.544, 5.932], [1.518, 5.007, 5.648], [0.704, 3.779, 6.368], [9.779, 9.233, 20.436], [9.964, 2.475, 20.015], [6.233, 6.821, 22.656], [9.733, 4.298, 22.466], [6.266, 4.637, 20.299], [7.982, 5.706, 22.948], [7.978, 9.585, 24.401], [0.999, 10.657, 20.772], [6.232, 4.297, 22.464], [8.029, 5.503, 20.906], [2.732, 6.82, 22.657], [5.069, 6.568, 16.564], [4.482, 5.707, 22.948], [0.981, 0.458, 22.933], [7.985, 7.146, 24.468], [6.215, 9.988, 15.361], [9.731, 1.578, 22.648], [0.902, 8.09, 20.286], [8.051, 0.372, 20.832], [2.429, 2.438, 19.845], [5.79, 8.85, 18.087], [4.48, 9.586, 24.405], [4.482, 7.145, 24.471], [7.634, 3.404, 19.452], [6.229, 9.549, 22.452], [4.48, 4.332, 24.417], [9.732, 6.824, 22.646], [4.48, 1.89, 24.462], [9.732, 9.552, 22.45], [6.233, 8.296, 24.038], [4.49, 6.975, 18.468], [4.567, 8.24, 20.232], [2.732, 9.547, 22.451], [9.401, 9.712, 16.932], [9.628, 4.457, 20.245], [2.555, 10.622, 18.636], [4.787, 3.294, 19.774], [0.981, 5.706, 22.946], [9.732, 8.294, 24.033], [0.983, 4.332, 24.418], [0.981, 1.89, 24.464], [9.875, 5.623, 18.627], [2.732, 8.295, 24.038], [2.731, 1.573, 22.646], [6.22, 5.956, 18.812], [4.182, 1.505, 19.232], [9.732, 3.04, 24.046], [6.231, 3.039, 24.044], [2.884, 5.629, 18.663], [0.836, 1.529, 18.823], [7.98, 4.332, 24.42], [1.016, 5.129, 20.752], [2.73, 4.296, 22.462], [4.444, 5.551, 20.851], [4.83, 1.356, 17.219], [4.48, 0.457, 22.932], [0.977, 7.145, 24.468], [6.231, 1.573, 22.65], [8.195, 1.535, 19.107], [2.855, 4.364, 20.293], [7.981, 1.89, 24.466], [2.595, 9.265, 20.297], [2.748, 8.187, 18.459], [4.287, 10.761, 20.798], [9.752, 10.525, 18.853], [0.98, 9.585, 24.404], [1.11, 6.538, 17.985], [7.981, 0.46, 22.932], [6.163, 0.668, 19.178], [3.428, 5.436, 14.793], [6.272, 9.408, 20.295], [2.732, 3.039, 24.042], [2.322, 7.192, 14.126], [8.357, 8.107, 16.431], [9.325, 10.214, 15.046], [1.847, 9.377, 14.898], [5.222, 5.558, 14.827], [10.405, 5.96, 10.179], [2.189, 9.267, 16.809], [7.717, 8.669, 14.29], [7.491, 6.145, 16.93], [10.339, 3.69, 16.547], [1.194, 3.279, 17.826], [3.894, 9.661, 16.559], [5.842, 4.157, 15.59], [7.975, 8.434, 19.996], [0.623, 0.706, 14.499], [2.199, 7.414, 16.327], [7.305, 1.187, 12.674], [0.696, 5.35, 16.398], [0.371, 8.441, 17.575], [6.802, 6.621, 14.751], [7.664, 0.351, 17.325], [5.296, 5.044, 12.906], [1.201, 6.34, 12.542], [0.928, 10.806, 16.743], [5.86, 10.373, 17.044], [8.704, 4.413, 16.322]]}, "notes_on_the_results": {"known_limit": "Where our DFT code holds a lanthanide's 4f shell in the core, it uses pslibrary's PAW files with an added f projector. That projector was set by agreement with VASP, so a repeat in VASP isn't wholly independent. "}, "run_times": ["melt and quench of 2 cells with the learned potential PET-MAD, 64 runs (170 atoms): 2,822 to 5,839 s each on 4 vCPUs (AMD EPYC, Intel Xeon).", "r²SCAN relaxation in our DFT code, 128 runs (170 atoms): 163 to 1,241 s each on 16 vCPUs (AMD EPYC, Intel Xeon).", "HSE06 single point in our DFT code, 3 runs (170 atoms): 606 to 1,069 s each on 16 vCPUs (AMD EPYC, Intel Xeon)."]}